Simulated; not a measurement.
{"formula": "Rb2Au3", "space_group": "Immm", "property": "electron–phonon coupling and superconductivity", "method": {"name": "Harmonic phonons and their coupling to the electrons by linear response in r²SCAN, without spin–orbit coupling, and then the isotropic Eliashberg equations, with an assumed μ* of 0.13, the conventional value (arXiv:cond-mat/9604124), which we take at the phonons' root mean square energy", "program": "dft", "known_error": "In our tests on 39 superconductors it gave 0.3 to 5.5 times the measured transition temperature, and typically 1.3 times, on 20 its λ was typically 1.5 times the value inferred from experiment, and a few metals that hardly superconduct, or don't, got transitions of up to 12 K."}, "notes": ["The mesh of phonons stands for a supercell 11 Å wide. The electrons' smearing of 0.4 eV, with which the phonons were calculated, can hide a weak charge-density wave. For the sums over the Fermi surface, the phonons and their coupling were interpolated onto a much denser mesh.", "Spin–orbit coupling is left out, which may matter with Au.", "A transition temperature of zero means that none was found down to 0.1 K."], "caution": "Some of these results are doubtful; see the notes after them.", "structure": {"cell": {"a": 4.98, "b": 5.512, "c": 10.625}, "sites": [["Rb", "4i", 0, 0, 0.3036], ["Au", "2b", 0, 0.5, 0.5], ["Au", "4g", 0, 0.2527, 0]], "relaxed_in": "r²SCAN", "starting_structure": "a measured one from the Crystallography Open Database"}, "values": {"electron_phonon_coupling_lambda": 0.27, "lambda_by_the_element_that_moves": {"Rb": 0.07, "Au": 0.2}, "three_lowest_branches_share_of_lambda_percent": 45, "most_strongly_coupled_share_of_the_zone_that_gives_half_of_lambda_percent": 33, "superconducting_temperature_K": 0.0, "superconducting_temperature_at_other_mu_star_K": {"0.10": 0, "0.16": 0}, "superconducting_temperature_anisotropic_K": 0.0, "sommerfeld_coefficient_with_phonon_enhancement_mJ_per_K2_per_mol_of_formula_units": 2.9, "states_of_both_spins_at_fermi_level_per_eV_per_atom": 0.19, "plasma_energy_eV": 4.0, "root_mean_square_fermi_speed_1e6_m_per_s": 0.97, "coupling_weighted_logarithmic_mean_phonon_energy_meV": 6.1, "coupling_weighted_root_mean_square_phonon_energy_meV": 7.2, "lambda_times_mean_square_phonon_energy_meV2": 14, "phonon_energy_below_which_half_of_lambda_lies_meV": 6.3, "highest_phonon_energy_meV": 18}, "ground_state": {"method": "r²SCAN", "program": "dft", "energy_above_hull_meV_per_atom": 0, "magnetic_order": "none"}, "notes_on_the_results": {"notes": ["With an eighth of the points on the mesh for the Fermi surface, λ comes out 1% lower. The full mesh's density of states is within 3% of the converged one. The phonons' own mesh wasn't refined. At q = (0.5, 0, 0.5) and q = (0.5, 0.5, 0) in the reciprocal axes of the cell that is given, where a distortion would double the primitive cell, the phonons are merely interpolated, so an instability there could be missed."]}, "run_times": {"this_property": ["r²SCAN single point, 2 runs (5 atoms): 3 s (72 k-points) and 13 s (600 k-points) on 4 vCPUs.", "r²SCAN relaxation (5 atoms, 256 k-points, 5 steps): 9 s on 4 vCPUs (AMD EPYC).", "r²SCAN relaxation (5 atoms, 600 k-points, 5 steps): 8 s on 16 vCPUs (AMD EPYC).", "r²SCAN DFPT electron–phonon coupling with its ground state, Boltzmann resistivity and Eliashberg equations (5 atoms, 324 k-points, 12-point q-mesh, 6,144-point fine k- and q-mesh): 20 min on 60 vCPUs (Intel Xeon).", "Together these used 20 vCPU-hours."]}}